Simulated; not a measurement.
{"formula": "MnFePt3", "space_group": "C2/c", "property": "plasma frequency and Fermi velocity", "method": {"name": "r²SCAN", "program": "The DFT code and BoltzTraP2 26.3.1", "known_error": "In our tests on 28 metals, its plasma frequencies missed the measured ones by 13% in the median and were mostly too high, most of all in the magnets Fe and FeSn, at 1.7 and 2.6 times the measured."}, "notes": ["BoltzTraP2 interpolated the bands from 7802 irreducible k-points. The sums over the Fermi surface are at 300 K, without spin–orbit coupling, averaged over magnetic domains. The plasma frequency is Drude's, unscreened. All electrons are taken to have one mean free path λ, which isn't calculated. Correlations that make electrons heavier are left out.", "These are the figures of the magnetic order that is given, and can change much with that order.", "The remaining notes are on the crystal's structure and ground state.", "r²SCAN puts the magnetic metals Cr, Fe and Co too low in energy beside many of their compounds, so one that has been made can seem unstable, most of all where that element is among its competing phases.", "r²SCAN can give a metal moments that are too large, or that the real one lacks, and can choose the wrong order."], "caution": "The crystal's structure or ground state is in some doubt; see the notes after the results.", "values": {"plasma_frequency_eV": 3.14, "rms_fermi_velocity_1e5_m_per_s": 3.27, "resistivity_times_mean_free_path_1e-16_ohm_m2": 18.1, "lowest_plasma_frequency_eV": 2.88, "highest_plasma_frequency_eV": 3.49, "resistivity_times_mean_free_path_along_best_axis_1e-16_ohm_m2": 16.8, "resistivity_times_mean_free_path_along_worst_axis_1e-16_ohm_m2": 20.6}, "structure": {"cell": {"a": 4.575, "b": 14.431, "c": 4.577, "beta": 104.8}, "sites": [["Mn", "4e", 0, 0.149, 0.25], ["Fe", "4e", 0, 0.3542, 0.25], ["Pt", "4e", 0, 0.5565, 0.25], ["Pt", "4e", 0, 0.7497, 0.25], ["Pt", "4e", 0, 0.9422, 0.25]], "relaxed_in": "r²SCAN", "starting_structure": "a calculated one from the Alexandria database"}, "ground_state": {"method": "r²SCAN", "program": "dft", "energy_above_hull_meV_per_atom": 54, "magnetic_order": "antiferromagnetic"}, "notes_on_the_results": {"notes": ["The plasma frequency is 3.49 eV at 6° from [101], 3.02 at 6° from [10−1] and 2.88 along b, with a root mean square of 3.14. On their own k-mesh, these sums have 0.51 states per eV and atom at the Fermi level.", "The resistivity times λ is 16.8 × 10⁻¹⁶ Ω m² at 16° from c, 17.5 at 16° from the normal to the bc plane and 20.6 along b, with a harmonic mean of 18.1.", "The remaining notes are on the crystal's structure and ground state.", "In its magnetic order, a distortion strains the crystal by up to 0.2% and shifts atoms by up to 0.02 Å, which is averaged out in the structure that is given."]}, "run_times": {"this_property": ["r²SCAN single point with band energies, 52 runs (20 atoms, 336 k-points, spin-polarised): from 64 s (bands at 160 k-points) to 4.5 min (bands at 289 k-points) on 16 vCPUs, summing to 2.6 h.", "BoltzTraP2, band interpolation and Boltzmann transport, 4 runs (20 atoms, 20 bands): from 4 s (136 irreducible k-points) to 53 s (2,774 irreducible k-points) on 4 vCPUs (AMD EPYC), summing to 71 s.", "BoltzTraP2, band interpolation and Boltzmann transport (20 atoms, 20 bands, 7,802 irreducible k-points): 2.5 min on 32 vCPUs (AMD EPYC).", "Together these used 44 vCPU-hours."]}}